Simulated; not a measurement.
{"formula": "Sr6ScGa(BO3)6", "space_group": "R-3", "property": "refractive index and optical absorption", "method": {"name": "r²SCAN by independent particles, moved to HSE06's gap, without excitons, local fields, phonons or spin–orbit coupling", "program": "dft", "known_error": "In our tests on 54 crystals with direct gaps over 1.2 eV, it missed the refractive index measured below the gap by 3% on average, while Abbe numbers were about a quarter too high, and absorption near the edge was often only half the measured."}, "notes": ["The onsets share the error of HSE06's gap. In our tests on 19 crystals other than halides to which it gave over 6 eV, HSE06 missed the measured gap, mostly an edge of absorption, by 0.65 eV on average, and was usually too narrow.", "Coordinates of k are in the reciprocal axes of the conventional cell.", "The remaining notes are on the crystal's structure and ground state.", "The gap in r²SCAN is typically 20 to 30% too narrow, by our tests."], "structure": {"cell": {"a": 12.069, "c": 9.051}, "sites": [["Sr", "18f", 0.0404, 0.4721, 0.3053], ["Sc", "3a", 0, 0, 0], ["Ga", "3b", 0, 0, 0.5], ["B", "18f", 0.0559, 0.1883, 0.2367], ["O", "18f", 0.0091, 0.264, 0.188], ["O", "18f", 0.0292, 0.8766, 0.1428], ["O", "18f", 0.0463, 0.157, 0.3853]], "relaxed_in": "r²SCAN", "starting_structure": "a calculated one from the Materials Cloud three-dimensional crystals database, as copied in the data set Massive Atomic Diversity"}, "values": {"refractive_index_at_long_wavelengths": 1.72, "electronic_permittivity": 2.95, "refractive_index_at_589_nm": 1.73, "refractive_index_at_589_nm_by_polarisation": {"across c": 1.73, "along c": 1.74}, "birefringence_at_long_wavelengths": 0.01, "birefringence_at_589_nm": 0.01, "abbe_number": 67, "onset_of_direct_absorption_at_1_per_μm_eV": 6.84, "onset_above_band_gap_eV": 0.11, "onset_of_direct_absorption_at_10_per_μm_eV": 7.02, "direct_absorption_at_589_nm_per_μm": 0, "efficiency_of_an_ideal_solar_cell_0.5_μm_thick_by_direct_absorption_percent": 0.0}, "ground_state": {"method": "r²SCAN", "program": "dft", "energy_above_hull_meV_per_atom": 0, "magnetic_order": "none"}, "notes_on_the_results": {"notes": ["Every transition is moved up by 1.48 eV, which makes the least direct gap 6.83 eV, as in HSE06. The band gap in HSE06 is 6.73 eV, and without phonons nothing is absorbed between the two.", "The transition across r²SCAN's least direct gap, at the zone-boundary point k = (0.5, 0, 0.5), is weak: its Kane energy 2|p|²/m is 0.04 eV, as a mean over polarisations (0.04 across c and 0.05 along c). The first transition at that point whose mean Kane energy is 1 eV or more lies 2.29 eV higher.", "The polarisations' onsets lie close together: their spread, from where one reaches 1 per μm to where all do, is 0.01 eV.", "Up to 14 eV, the mean ε₂, smoothed, has peaks of 0.48 at 7.1 eV and 4.1 at 11.2 eV."]}, "run_times": {"this_property": ["HSE06 single point with band energies (32 atoms, 3×3×3 k-mesh, bands at 2 k-points): 29 s on 16 vCPUs (AMD EPYC).", "r²SCAN single point with independent-particle optics, 2 runs (32 atoms, 54 k-points): 27 s (1 k-point for the optics, 92 empty bands) and 11 min (122 empty bands) on 4 vCPUs (AMD EPYC).", "Together these used 53 vCPU-minutes."]}}